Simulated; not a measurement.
{"formula": "Ca2SiO4", "space_group": "P2_1/m", "property": "lattice thermal conductivity", "of": {"temperature_K": 300}, "method": {"name": "harmonic phonons by finite displacements in r²SCAN", "program": "Our DFT code for the forces and phonopy 4.13 for the interpolation, with our own scripts for the force constants and sums", "known_error": "In our tests of r²SCAN, 11 of 136 crystals with a measured structure had an imaginary mode, and in 7 crystals whose lowest mode was at 20i to 73i cm⁻¹, VASP's lay within 9 cm⁻¹ of it."}, "notes": ["The remaining notes are on the crystal's structure and ground state.", "The gap in r²SCAN is typically 20 to 30% too narrow, by our tests."], "caution": "Some of these results are doubtful; see the notes after them.", "values": {"conductivity_W_per_m_K": null}, "structure": {"cell": {"a": 5.308, "b": 6.992, "c": 5.472, "beta": 115.65}, "sites": [["Ca", "2a", 0, 0, 0], ["Ca", "2e", 0.2895, 0.25, 0.649], ["Si", "2e", 0.6474, 0.25, 0.3479], ["O", "2e", 0.3046, 0.25, 0.226], ["O", "2e", 0.7629, 0.25, 0.6823], ["O", "4f", 0.2406, 0.5618, 0.7463]], "relaxed_in": "r²SCAN", "starting_structure": "a calculated one from the Alexandria database"}, "ground_state": {"method": "r²SCAN", "program": "our DFT code", "energy_above_hull_meV_per_atom": 35, "magnetic_order": "none"}, "notes_on_the_results": {"notes": ["No conductivity was calculated, since the Boltzmann equation needs every phonon to be real.", "There are imaginary modes at 5 of the 8 wavevectors that were calculated. The lowest calculated mode is 74i cm⁻¹ at Γ. It has 62% of its kinetic energy on O and 35% on Ca. O moves furthest. So the crystal would distort at 0 K, unless zero-point motion prevents it. Heat can make such a structure stable, which harmonic phonons can't show.", "The remaining notes are on the crystal's structure and ground state.", "The crystal lies 35 meV per atom above another structure of this formula, a measured one (COD 9014595) in space group Pnma."]}, "run_times": {"this_property": ["Our DFT code, r²SCAN single point, 29 runs (14 atoms, 64 k-points): 13 to 17 s each on 4 vCPUs, summing to 7.3 min.", "Our DFT code, r²SCAN single point, 86 runs (28 atoms, 32 k-points): 5 to 14 s each on 16 vCPUs, summing to 12 min.", "Our DFT code, r²SCAN DFPT permittivity and Born charges with their ground state (14 atoms, 48 k-points, further k-points of its own for the field's response): 10 s on 16 vCPUs (AMD EPYC).", "phonopy, phonon spectrum and thermal properties from given force constants (14 atoms): 11 s on 4 vCPUs (Intel Xeon).", "phonopy, phonon density of states from given force constants (14 atoms): 2 s on 4 vCPUs (AMD EPYC).", "Together these used 3.7 vCPU-hours."]}}